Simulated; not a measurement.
{"what": "The least recoil energy that knocks F off a surface, as in sputtering and in the ion step of plasma atomic layer etching", "surface": "bare Mo(100), then modified (added F: 2 in the cell, or 2.5 per nm²)", "kick": "It's given to the F atom, along the outward normal.", "series": "Other records change the material, its ending, the modifier, its coverage, the kicked atoms or the angle.", "method": "Born–Oppenheimer molecular dynamics in plane-wave PAW DFT, with r²SCAN in VASP, a cutoff of 400 eV and no dipole correction. It has a shifted 2×2 mesh, Gaussian smearing of 0.2 eV, whose free energy it follows, and the PAW files F and Mo.", "search": "The kicked atoms are given one common velocity, and the rest start still, at 0 K. Velocity Verlet moves them on VASP's forces, with no thermostat and a time step that keeps each move under about 0.1 Å. As bonds stretch, the electrons are solved again from spin-polarised starts, and a lower state is taken. A trial near the threshold then goes back to about where that state became the lower. The energy that it still gains is added to the outward motion of the kicked atoms and their ligands. A trial ends once the leading atom has turned back, or has come clear, with whatever it carries, by 2.5 Å more than the covalent radii's sum and at least 4 Å, or by 0.8 Å less once it's over the whole slab and pulled by under 0.2 eV/Å. One that does neither in 1.6 ps or 700 steps, or that nears the slab's next image, counts as not leaving. One that is clear counts as leaving if it has energy to spare. That is its kinetic energy along the normal, less the binding that remains and the numerical drift of the total energy, of which a hot molecule, or one with atoms that weren't kicked, is charged only its rise's share. The binding comes from the slab and the fragment calculated apart, each neutral and as it stands. Kicks are tried until one that takes it off and one that doesn't lie within 6%. That assumes that a stronger kick never does less, which can fail where the atom runs into others or can take them with it. Where that seemed likely, a weaker kick was tried too.", "limits": "This is one site and one direction, and counts only the first flight. What leaves is taken to be neutral, and the electrons stay in their lowest state that was found. Their total spin is free to change, which a real flight may be too quick for, and would then cost more. There are no vibrations, which would spread the threshold, and no spin–orbit coupling, which would lower it for a heavy open-shell atom. It isn't the ion energy at which sputtering begins, since an ion passes on only part of its energy, and that has to be turned outwards.", "check_against_measurements": "Three thresholds in r²SCAN were checked against electron-beam damage. A threshold's largest part is the energy to free an atom, which was checked by 24 elements' cohesive energies, without zero-point or spin–orbit terms. In r²SCAN those are a mean of 0.36 eV (6%) off, and the differences between elements 0.51 eV (25%), of which 94% have the right sign. The three thresholds meet the marks that were set beforehand, but those differences miss theirs, of 20%, so a comparison between elemental solids is rough. Its bonds to other elements weren't checked.", "slab": "Mo₅₆F₂, over 79 Å². The slab was cut from the bulk crystal, with 7 atomic layers. The lowest 2 are held at the bulk's places. The modified layer is the lowest, in r²SCAN+rVV10 in our DFT code, of those that learned potentials proposed after 5,244 trial structures. A plasma leaves a layer that is less ordered, and often thicker. Its lattice is r²SCAN+rVV10's, from our DFT code. Its free atoms were relaxed in r²SCAN in VASP, to a largest force of 0.03 eV/Å.", "threshold_in_r²SCAN": {"eV": 5.73, "between_eV": [5.592, 5.9], "found": "where the spare energy vanishes, by interpolation", "the_F_leaves_just_above_it_as": "F", "ratio_to_the_frozen_removal_energy": 1.02}, "doubts": ["Some of these results are doubtful; see the notes after them."], "the_kicked_atoms": {"about": "In r²SCAN, before the kick. Bonds are judged by distance, up to 1.25 times the covalent radii's sum, but none is counted between a compound's cations, and only one for an H on a non-metal. Bader's charges scatter by about 0.1 e between like atoms.", "kicked_mass_Da": 19.0, "depth_of_the_F_under_the_highest_atom_Å": 0.0, "bonds_to_the_rest_Å": {"F–Mo": [2.13, 2.15]}, "Bader_charges_e": {"the_kicked_F": -0.69, "mean_of_the_atoms_that_hold_it": {"Mo": 0.26}}}, "frozen_removal_energy": {"about": "The energy to take the kicked atoms far away with every atom frozen, theirs and the slab's, as single points on the r²SCAN structure. The slab and the free atoms are each neutral, and each the lowest that a few starting spins led to. The other methods start from r²SCAN's electronic states, and only rVV10 has long-range dispersion. Nothing relaxes, so it's more than a desorption energy.", "eV": {"r²SCAN": 5.59, "r²SCAN+rVV10": 5.66, "PBEsol": 5.87, "RPBE": 5.2}, "the_methods": "agree that it costs energy", "spread_eV": 0.67, "spread_%_of_r²SCAN's": 12.0, "moments_in_r²SCAN_μB": {"free F": 1, "the slab that is left": 0.0}}, "trials_in_r²SCAN": [{"kick_eV": 5.592, "outcome": "F comes clear, but would fall back", "after_fs": 59, "steps_calculated": 36, "highest_rise_Å": 2.84, "kinetic_energy_along_the_normal_eV": 1.09, "binding_that_remains_eV": 1.22, "spare_eV": -0.14, "gained_by_changes_of_spin_state_eV": 0.03, "drift_of_the_total_energy_%_of_the_kick": 0.3}, {"kick_eV": 5.9, "outcome": "F leaves", "after_fs": 55, "steps_calculated": 32, "highest_rise_Å": 2.84, "kinetic_energy_along_the_normal_eV": 1.38, "binding_that_remains_eV": 1.21, "spare_eV": 0.18, "gained_by_changes_of_spin_state_eV": 0.02, "drift_of_the_total_energy_%_of_the_kick": -0.2}, {"kick_eV": 8.13, "outcome": "F leaves", "after_fs": 40, "steps_calculated": 32, "highest_rise_Å": 2.86, "kinetic_energy_along_the_normal_eV": 3.62, "binding_that_remains_eV": 1.2, "spare_eV": 2.45, "gained_by_changes_of_spin_state_eV": 0.02, "drift_of_the_total_energy_%_of_the_kick": -0.4}], "the_slowest_flight_that_left": {"about": "In r²SCAN, after the kick of 5.9 eV. The rise, the kinetic energy and the pull are along the normal, for the centre of mass of the kicked atoms with any ligands that hung on them, less any that have broken away. Their moment is that within the PAW spheres, which hold only part of it.", "columns": ["fs", "rise_Å", "kinetic_energy_eV", "the_cell's_potential_energy_eV", "pull_back_eV_per_Å", "moment_μB"], "rows": [[7.17, 0.54, 4.9, 1.01, 2.73, 0.0], [15.37, 1.07, 3.51, 2.37, 2.35, 0.0], [23.37, 1.51, 2.61, 3.26, 1.76, 0.0], [34.65, 2.04, 1.86, 3.99, 1.13, 0.0], [47.72, 2.58, 1.5, 4.36, 0.48, 0.35]], "hardest_pull_eV_per_Å": 2.73, "at_a_rise_of_Å": 0.54, "as_F_comes_clear": {"angle_from_the_normal_deg": 4, "kinetic_energy_of_its_sideways_motion_eV": 0.01, "kinetic_energy_of_the_slab_eV": 0.04, "largest_move_of_an_atom_of_the_slab_Å": 0.07}}, "least_energy_of_a_particle_that_could_give_the_kick": {"about": "By the kinematics of one elastic head-on collision, from the r²SCAN threshold. They hold only for one direct hit from behind the atom, as by an electron that has crossed a thin foil, and aren't thresholds for a plasma's ions.", "an_ion_eV": {"He": 9.97, "Ne": 5.74, "Ar": 6.56, "Kr": 9.51, "Xe": 13.0}, "an_electron_keV": 47.4}, "tests_of_the_method": {"The frozen removal energy in r²SCAN on a shifted 4×4 mesh": {"eV": 5.6, "difference_eV": 0.0, "difference_%": 0.1}}, "structure": {"about": "In Å, with atoms counted from 0.", "cell": [[8.893, 0.0, 0.0], [0.0, 8.893, 0.0], [0.0, 0.0, 25.0]], "symbols": ["Mo", "Mo", "Mo", "Mo", "Mo", "Mo", "Mo", "Mo", "Mo", "Mo", "Mo", "Mo", "Mo", "Mo", "Mo", "Mo", "Mo", "Mo", "Mo", "Mo", "Mo", "Mo", "Mo", "Mo", "Mo", "Mo", "Mo", "Mo", "Mo", "Mo", "Mo", "Mo", "Mo", "Mo", "Mo", "Mo", "Mo", "Mo", "Mo", "Mo", "Mo", "Mo", "Mo", "Mo", "Mo", "Mo", "Mo", "Mo", "Mo", "Mo", "Mo", "Mo", "Mo", "Mo", "Mo", "Mo", "F", "F"], "positions": [[0.0, 2.223, 2.0], [2.223, 4.446, 2.0], [0.0, 6.67, 2.0], [2.223, 0.0, 2.0], [4.446, 2.223, 2.0], [6.67, 4.446, 2.0], [4.446, 6.67, 2.0], [6.67, 0.0, 2.0], [0.0, 0.0, 3.572], [2.223, 2.223, 3.572], [0.0, 4.446, 3.572], [2.223, 6.67, 3.572], [4.446, 0.0, 3.572], [6.67, 2.223, 3.572], [4.446, 4.446, 3.572], [6.67, 6.67, 3.572], [-0.001, 6.676, 5.12], [2.222, -0.006, 5.122], [0.0, 2.228, 5.121], [2.223, 4.441, 5.116], [4.448, 6.676, 5.116], [6.672, -0.004, 5.12], [4.443, 2.226, 5.116], [6.671, 4.44, 5.115], [0.0, 4.444, 6.706], [2.223, 6.671, 6.706], [0.002, 0.003, 6.706], [2.222, 2.221, 6.71], [4.443, 4.444, 6.704], [6.672, 6.668, 6.706], [4.447, -0.002, 6.706], [6.668, 2.224, 6.707], [-0.014, 2.225, 8.261], [2.207, 4.441, 8.251], [0.011, 6.674, 8.253], [2.235, -0.008, 8.266], [4.449, 2.202, 8.252], [6.67, 4.45, 8.249], [4.45, 6.667, 8.256], [6.669, 0.017, 8.252], [0.019, 0.015, 9.854], [2.203, 2.215, 9.834], [-0.033, 4.469, 9.86], [2.242, 6.615, 9.865], [4.462, 0.01, 9.868], [6.649, 2.224, 9.872], [4.434, 4.424, 9.796], [6.692, 6.693, 9.827], [0.041, 6.937, 11.276], [2.333, -0.32, 11.292], [-0.12, 2.528, 11.295], [2.254, 4.123, 11.353], [4.492, 6.804, 11.321], [6.744, -0.221, 11.269], [4.336, 2.501, 11.327], [6.617, 4.327, 11.324], [3.366, 3.4, 13.021], [5.554, 5.56, 12.734]], "held_atoms": [0, 1, 2, 3, 4, 5, 6, 7, 8, 9, 10, 11, 12, 13, 14, 15], "kicked_atoms": [56], "direction_of_the_kick": [0, 0, 1], "moves_of_over_0.2_Å_by_the_end_of_the_trial_at_5.9_eV": {"F 56": [-0.09, -0.06, 2.84]}}, "notes_on_the_results": {"doubts": ["At 5.592 eV much binding remained where the trajectory stopped, 1.22 eV (22% of the kick). That usually means that the fragment still shares charge with the slab, which r²SCAN exaggerates. Any further loss to the slab is neglected.", "At 5.9 eV much binding remained where the trajectory stopped, 1.21 eV (21% of the kick). That usually means that the fragment still shares charge with the slab, which r²SCAN exaggerates. Any further loss to the slab is neglected."]}, "run_times": ["r²SCAN relaxation in VASP (58 atoms): 1,281 s on 32 vCPUs (Intel Xeon).", "single point in VASP (r²SCAN), 7 runs (57 to 58 atoms): 241 to 1,897 s each on 32 vCPUs (AMD EPYC, Intel Xeon).", "single points of a free atom or molecule in VASP, in several spin states (r²SCAN) (1 atoms): 45 s on 16 vCPUs (AMD EPYC).", "a leg of a r²SCAN trajectory in VASP, 6 runs (58 atoms): 2,214 to 8,333 s each on 32 vCPUs (AMD EPYC, Intel Xeon).", "single points in VASP (r²SCAN, r²SCAN+rVV10, PBEsol, RPBE), 2 runs (57 to 58 atoms): 307 to 573 s each on 32 vCPUs (AMD EPYC, Intel Xeon).", "single points of a free atom or molecule in VASP, in several spin states (r²SCAN, r²SCAN+rVV10, PBEsol, RPBE) (1 atoms): 59 s on 16 vCPUs (AMD EPYC).", "r²SCAN single point in VASP, with Bader's charges by critic2 (58 atoms): 362 s on 32 vCPUs (AMD EPYC)."]}